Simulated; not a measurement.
{"conductor": "RuAl (CsCl type)", "boundary": "Σ5 (210)[001] symmetric tilt boundary", "disorientation_deg": 36.9, "guest": "F as an interstitial", "series": ["The resistance that guests add to the Σ5 (210)[001] symmetric tilt boundary of RuAl (CsCl type)", "The resistance that F adds to conductors' grain boundaries"], "method": "Landauer transmission at zero bias between two semi-infinite perfect crystals, from plane-wave PAW DFT in our DFT code, in r²SCAN, PBEsol and LAK (the meta-GGA of Lebeda, Aschebrock and Kümmel), all on one structure. The junction's potential comes from a slab of 159 atoms, with about 15 Å or more of each crystal, k-points that span 38 Å or more, a Gaussian smearing of 0.1 eV and no search for lower electronic states. Each crystal's potential comes from a bulk run of its own. The plane waves fade out smoothly around 570 eV in r²SCAN, 510 eV in PBEsol and 570 eV in LAK. The conductance per area, G, is averaged over the electrons' energies at 300 K, with the atoms at rest, and is summed over 533 inequivalent k-points in r²SCAN, which the program refined. With G₁ and G₂ the perfect crystals' ballistic conductances, the specific resistance is 1/G − (1/G₁ + 1/G₂)/2, a formula that takes the arriving electrons' directions to be randomised. 1 fΩ m² is 10⁻¹⁵ Ω m². Those sizes and methods are of the cell with 2.51 guests per nm². The clean boundary has the same cutoffs, in its own repeat.", "structure_found_by": "The clean boundary is flat, ordered and at 0 K. 1,671 trials on interatomic potentials, ranked by the learned potential PET-MAD, proposed its forms, at the crystal's own composition. r²SCAN relaxed the best in a periodic bicrystal, whose boundaries are about 12 Å apart, and this is the lowest that ended soundly, or the simplest that ties with it. It was then set between two perfect crystals at r²SCAN's lattice, which were held at the offset of that bicrystal's grains, and r²SCAN relaxed the 24 Å between them again, in a slab with about 7 Å or more of each. At 0.84 guests per nm², a learned potential proposed the guest's sites, r²SCAN relaxed 9 of them, and the lowest sound one was taken. Each denser cell starts from that site in a smaller repeat, with no new search, so it needn't be the lowest form at its coverage, and whether it would form wasn't calculated. Every cell was relaxed as a bicrystal with guests at one of its two boundaries, whose grains could part and slide, and then between perfect crystals as the clean one was. The guests are an ordered array, and not a random one. The dilute guest had no moment over 0.1 μB, so no cell has spin.", "tests": "On 15 ordered grain boundaries in 11 conductors, 25 Å of each crystal in the slab changed the resistance by at most 0.5%. Relaxing a region about 10 Å thicker around each of those boundaries changed its resistance by at most 2%. As a second code, SIESTA with TBtrans repeated 200 of our smaller ordered boundaries in PBEsol, on the same structures and by the same formula. Of those, 95 had a guest, and 183 were drawn at random. It gave no result on 2 more. Our DFT code's whole resistance differed from SIESTA's by a median 1.3%, and by at most 20%. In seven null tests, in which the guest was the host's own atom in a shaken supercell, the resistance came within 1.5% of the clean boundary's, and our margin for a real change is twice that. Without the refined run, what the guests add in the main method moved by a median 0.2% of the clean boundary's resistance, and by at most 3%, in 51 cells of 19 cases. A null test at copper's coherent twin was then 3.6% off, so without that run the margin is 7% at a boundary that reflects under a tenth.", "lab_check": "We found no usable measurement of what a known amount of an impurity adds to a boundary's resistance. On elemental metals' clean boundaries this method missed its lab check, as in earlier studies, since real polycrystals resisted up to several times as much.", "the_dilute_site": {"about": "In r²SCAN, PBEsol and RPBE, on r²SCAN's structures, scaled to each method's lattice, at a fixed length and at 0 K. A negative energy favours the boundary over the guest's lowest such site in the bulk. In 20 tests, twice the area moved such an energy by about 0.04 eV on average (3 to 6% of the mean size), and by 0.2 eV at most. The lab check above isn't of these energies.", "sort": "an added atom", "distance_from_the_boundary's_plane_A": 0.1, "segregation_energy_eV": {"r²SCAN": -1.75, "PBEsol": -2.01, "RPBE": -1.83}}, "by_coverage": [{"guests_per_nm2": 0.84, "guests'_spacing_along_their_rows_and_between_those_A": [8.9, 13.3], "doubts": ["Some of these results are doubtful; see the notes after them."], "results": {"r²SCAN": {"specific_resistance_fOhm_m2": 1.87, "conductance_per_fOhm_m2": 0.3821, "perfect_crystal's_ballistic_conductance_per_fOhm_m2": 1.34, "percent_of_channels_reflected": 71.4, "program's_estimate_of_the_k_sum's_error_in_the_conductance_percent": 0.8}, "PBEsol": {"specific_resistance_fOhm_m2": 1.76, "conductance_per_fOhm_m2": 0.398, "perfect_crystal's_ballistic_conductance_per_fOhm_m2": 1.34, "percent_of_channels_reflected": 70.2, "program's_estimate_of_the_k_sum's_error_in_the_conductance_percent": 0.9}, "LAK": {"specific_resistance_fOhm_m2": 2.01, "conductance_per_fOhm_m2": 0.3614, "perfect_crystal's_ballistic_conductance_per_fOhm_m2": 1.33, "percent_of_channels_reflected": 72.8, "program's_estimate_of_the_k_sum's_error_in_the_conductance_percent": 0.9}}, "clean_boundary's_specific_resistance_fOhm_m2": {"r²SCAN": 1.81, "PBEsol": 1.7, "LAK": 1.95}, "added_resistance_fOhm_m2": {"r²SCAN": 0.06, "PBEsol": 0.07, "LAK": 0.07}, "added_as_percent_of_the_clean": {"r²SCAN": 3, "PBEsol": 4, "LAK": 3}, "agreement": "All 3 methods with a value have it raise the resistance, by 3% to 4%.", "in_r²SCAN": {"guest's_neighbours_within_1.25_times_its_shortest_bonds_A": {"Al": [2.02, 2.02, 2.38, 2.38], "Ru": [2.39, 2.42]}, "widening_over_the_clean_boundary_A": 0.07, "grains'_slide_from_the_start_A": 0.03, "largest_change_in_a_distance_under_3.5_A_from_the_start_A": 0.25, "guest's_Bader_charge_e": "left out, as the program doubted its basins"}, "notes_on_the_results": {"doubts": ["In r²SCAN and PBEsol and LAK this cell or the clean one lacks the second, refined self-consistent run, so their difference is less sure.", "In the transmission's longer slab r²SCAN leaves a force of 0.16 eV/Å on a relaxed atom.", "An atom moved by 0.5 Å in the last relaxation, so this form differs from the bicrystal's."]}}, {"guests_per_nm2": 2.51, "guests'_spacing_along_their_rows_and_between_those_A": [3.0, 13.4], "doubts": ["Some of these results are doubtful; see the notes after them."], "results": {"r²SCAN": {"specific_resistance_fOhm_m2": 2.02, "conductance_per_fOhm_m2": 0.362, "perfect_crystal's_ballistic_conductance_per_fOhm_m2": 1.34, "percent_of_channels_reflected": 72.9, "program's_estimate_of_the_k_sum's_error_in_the_conductance_percent": 0.8}, "PBEsol": {"specific_resistance_fOhm_m2": 1.87, "conductance_per_fOhm_m2": 0.3826, "perfect_crystal's_ballistic_conductance_per_fOhm_m2": 1.34, "percent_of_channels_reflected": 71.5, "program's_estimate_of_the_k_sum's_error_in_the_conductance_percent": 0.8}, "LAK": {"specific_resistance_fOhm_m2": 2.18, "conductance_per_fOhm_m2": 0.3409, "perfect_crystal's_ballistic_conductance_per_fOhm_m2": 1.33, "percent_of_channels_reflected": 74.4, "program's_estimate_of_the_k_sum's_error_in_the_conductance_percent": 0.8}}, "clean_boundary's_specific_resistance_fOhm_m2": {"r²SCAN": 1.81, "PBEsol": 1.7, "LAK": 1.95}, "added_resistance_fOhm_m2": {"r²SCAN": 0.21, "PBEsol": 0.17, "LAK": 0.23}, "added_as_percent_of_the_clean": {"r²SCAN": 12, "PBEsol": 10, "LAK": 12}, "agreement": "All 3 methods with a value have it raise the resistance, by 10% to 12%.", "in_r²SCAN": {"guest's_neighbours_within_1.25_times_its_shortest_bonds_A": {"Al": [1.96, 1.97], "Ru": [2.2]}, "widening_over_the_clean_boundary_A": 0.38, "grains'_slide_from_the_start_A": 0.21, "largest_change_in_a_distance_under_3.5_A_from_the_start_A": 0.85, "guest's_Bader_charge_e": -0.97}, "notes_on_the_results": {"doubts": ["From its start at the searched site the grains slid by 0.2 Å, and neighbours' distances changed by up to 0.8 Å. So the boundary has changed its form, and the added resistance includes that.", "In r²SCAN and PBEsol and LAK this cell or the clean one lacks the second, refined self-consistent run, so their difference is less sure.", "In the transmission's longer slab r²SCAN leaves a force of 0.16 eV/Å on a relaxed atom."]}}], "the_boundary": {"about": "In r²SCAN, for the clean boundary in the periodic bicrystal. A bond joins unlike atoms within 3.23 Å. An atom is disturbed if its neighbours lie, as a root mean square, over a tenth of the shortest bond from their places in either grain.", "lattice_constants_A": [2.983, 2.983, 2.983], "energy_J_m2": 1.198, "excess_volume_A3_per_A2": 0.22, "repeat's_area_A2": 39.8, "the_boundary's_plane_is": "no mirror or glide plane", "disturbed_atoms_per_nm2": 40.2, "net_bonds_missing_per_nm2": 15.1, "shortest_distances_A": {"bicrystal": {"Al–Al": 2.62, "Al–Ru": 2.42, "Ru–Ru": 2.56}, "bulk": {"Al–Al": 2.98, "Al–Ru": 2.58, "Ru–Ru": 2.98}}}, "structure_at_2.51_guests_per_nm2": {"guest's_place_among_the_atoms_between_counted_from_0": 34, "repeat_in_the_plane_A": [[2.983, 0.0, 0.0], [0.0, 13.3405, 0.0]], "lower_crystal": {"fills_the_heights_below_A": -0.256, "vectors_A": [[2.983, 0.0, 0.0], [0.0, 6.6703, 0.0], [0.0, -2.6681, 1.3341]], "atoms_A": [["Ru", 0.001, 11.775, 3.413], ["Al", 1.493, 11.108, 5.414]]}, "atoms_between_A": [["Al", 1.493, 8.44, 0.08], ["Al", 1.493, 1.771, 0.071], ["Ru", 0.001, 3.775, 0.73], ["Ru", 0.001, 10.441, 0.749], ["Al", 1.493, 5.783, 1.41], ["Al", 1.493, 12.433, 1.429], ["Ru", 0.001, 1.1, 2.065], ["Ru", 0.001, 7.786, 2.089], ["Al", 1.493, 3.123, 2.712], ["Al", 1.493, 9.781, 2.755], ["Ru", 0.001, 11.767, 3.457], ["Ru", 0.001, 5.127, 3.406], ["Al", 1.493, 0.443, 4.066], ["Al", 1.493, 7.123, 4.092], ["Ru", 0.001, 9.124, 4.771], ["Ru", 0.001, 2.462, 4.689], ["Al", 1.493, 11.062, 5.524], ["Al", 1.493, 4.467, 5.392], ["Ru", 0.001, 13.086, 6.052], ["Ru", 0.001, 6.473, 6.1], ["Al", 1.493, 1.827, 6.627], ["Al", 1.493, 8.433, 6.761], ["Ru", 0.002, 3.813, 7.381], ["Ru", 0.001, 10.319, 7.596], ["Al", 1.493, 12.388, 8.026], ["Al", 1.493, 5.8, 8.062], ["Ru", 0.001, 1.133, 8.569], ["Ru", 0.001, 7.77, 8.912], ["Al", 1.493, 3.157, 9.309], ["Al", 1.493, 9.658, 9.91], ["Ru", 0.002, 5.178, 10.083], ["Ru", 0.001, 11.75, 10.08], ["Al", 1.493, 0.414, 10.41], ["Ru", 1.493, 7.192, 10.96], ["F", 2.988, 1.195, 11.426], ["Al", 1.494, 4.803, 12.065], ["Al", 1.493, 11.517, 12.091], ["Ru", 0.002, 9.509, 12.33], ["Ru", 0.002, 2.956, 12.748], ["Al", 1.493, 7.713, 13.416], ["Al", 1.494, 1.039, 13.675], ["Ru", 0.002, 5.686, 13.915], ["Ru", 0.002, 12.328, 13.956], ["Al", 1.494, 10.286, 14.537], ["Al", 1.494, 3.703, 14.682], ["Ru", 0.002, 8.366, 15.314], ["Ru", 0.002, 1.704, 15.488], ["Al", 1.494, 6.35, 15.952], ["Al", 1.494, 12.994, 16.041], ["Ru", 0.002, 11.002, 16.617], ["Ru", 0.002, 4.375, 16.68], ["Al", 1.494, 9.032, 17.329], ["Al", 1.494, 2.391, 17.431], ["Ru", 0.002, 7.032, 17.974], ["Ru", 0.002, 0.35, 18.035], ["Al", 1.494, 5.039, 18.675], ["Al", 1.494, 11.677, 18.642], ["Ru", 0.002, 9.697, 19.331], ["Ru", 0.002, 3.044, 19.383], ["Al", 1.494, 7.691, 19.99], ["Al", 1.494, 1.021, 20.027], ["Ru", 0.002, 12.35, 20.67], ["Ru", 0.002, 5.698, 20.679], ["Al", 1.494, 10.355, 21.347], ["Al", 1.494, 3.698, 21.374], ["Ru", 0.002, 1.681, 22.02], ["Ru", 0.002, 8.355, 22.003], ["Al", 1.494, 13.015, 22.676], ["Al", 1.494, 6.354, 22.68], ["Ru", 0.002, 4.352, 23.368], ["Ru", 0.002, 11.016, 23.359]], "upper_crystal": {"fills_the_heights_above_A": 23.681, "vectors_A": [[-2.983, 0.0, 0.0], [0.0, -6.6703, 0.0], [0.0, 2.6681, 1.3341]], "atoms_A": [["Ru", 2.986, 1.687, 15.343], ["Al", 1.494, 2.354, 17.344]]}}, "run_times": ["r²SCAN relaxation between two leads, in our DFT code (110 atoms): 31 s on one H200.", "r²SCAN relaxation of a bicrystal and its third vector, in our DFT code, 2 runs (204 to 205 atoms): 13 to 29 s each on one H100.", "r²SCAN relaxation between two leads, in our DFT code, 2 runs (111 to 331 atoms): 18 to 82 s each on one H100.", "r²SCAN transmission in our DFT code, 3 runs (158 to 475 atoms): 80 to 2,425 s each on one H100.", "PBEsol transmission in our DFT code, 2 runs (159 to 475 atoms): 131 to 630 s each on one H100.", "LAK transmission in our DFT code, 2 runs (159 to 475 atoms): 152 to 2,050 s each on one H100.", "PBEsol transmission in our DFT code (158 atoms): 2,177 s on 32 vCPUs (Intel Xeon).", "LAK transmission in our DFT code (158 atoms): 971 s on 32 vCPUs (AMD EPYC).", "r²SCAN relaxation of a bicrystal and its third vector, in our DFT code, 2 runs (68 to 69 atoms): 162 to 195 s each on 16 vCPUs (Intel Xeon, Intel Xeon 6975P-C)."]}